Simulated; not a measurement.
{"formula": "Ag4F3", "space_group": "Amm2", "property": "relaxed structure and formation energy", "method": {"name": "r²SCAN", "program": "dft", "known_error": "On oxides and halides in our tests, it missed measured formation enthalpies by 0.07 eV per atom and volumes by 1% on average. Its competing phases and elements may have used any of our builds. Put on one zero, their energies agreed within 0.13 meV per atom in nine of ten, but about one magnetic run in fifty ended in another state."}, "notes": ["The hull is built from a list of measured and predicted phases of these elements, in the same method. Most of those were relaxed by a learned potential and then loosely by DFT, which in a few left the potential's cell as it was.", "In our tests the cohesive energies of 22 transition metals missed by 0.4 eV per atom on average, and a compound carries its elements' errors in proportion.", "The states at the Fermi level are averaged over about 0.1 eV.", "A label such as Ag1 counts that element's sites, in the structure's order.", "The formation energy is relative to fcc Ag and F₂ molecules."], "values": {"formation_energy_eV_per_atom": -0.961, "energy_above_hull_meV_per_atom": 72, "cohesive_energy_eV_per_atom": 2.98, "band_gap_eV": 0.0, "states_at_fermi_level_per_eV_per_atom": 0.24, "unenhanced_sommerfeld_coefficient_mJ_per_K2_per_mol_of_atoms": 0.57, "density_g_per_cm3": 7.98, "volume_Å3_per_atom": 14.53, "magnetic_order": "none", "kind_of_order_is_decided_in_this_method": false, "dimensions_of_bonding": 3, "is_polar": true, "nearest_neighbours_Å": {"Ag–F": 2.32}, "neighbours": {"Ag1": "2 F at 2.54 and 2.71 Å and 10 Ag (4 at 2.84, 4 at 2.86 and 2 at 3.11 Å)", "Ag2": "7 F (4 at 2.32, 1 at 2.44 and 2 at 2.60 Å)", "Ag3": "4 F at 2.50 Å and 6 Ag (4 at 2.84 and 2 at 3.11 Å)", "Ag4": "5 F (4 at 2.43 and 1 at 2.84 Å) and 6 Ag (4 at 2.86 and 2 at 3.11 Å)", "F1": "6 Ag (4 at 2.43, 1 at 2.44 and 1 at 2.54 Å)", "F2": "7 Ag (4 at 2.50, 2 at 2.60 and 1 at 2.71 Å)", "F3": "5 Ag (4 at 2.32 and 1 at 2.84 Å)"}, "lowest_mixture_of_other_formulas": [{"formula": "Ag5F4", "space_group": "C2/m", "share_of_atoms": 0.857, "formation_energy_eV_per_atom": -1.064, "structure_is_from": "our own calculations"}, {"formula": "Ag2F", "space_group": "P-3m1", "share_of_atoms": 0.143, "formation_energy_eV_per_atom": -0.847, "structure_is_from": "the Materials Project"}], "energy_above_that_mixture_meV_per_atom": 72}, "structure": {"cell": {"a": 3.353, "b": 3.105, "c": 19.534}, "sites": [["Ag", "2a", 0, 0, 0], ["Ag", "2a", 0, 0, 0.2549], ["Ag", "2b", 0.5, 0, 0.4135], ["Ag", "2b", 0.5, 0, 0.5882], ["F", "2a", 0, 0, 0.1303], ["F", "2a", 0, 0, 0.8615], ["F", "2b", 0.5, 0, 0.7336]], "relaxed_in": "r²SCAN", "before_relaxation": {"source": "a calculated one from the Alexandria database", "space_group": "Amm2", "cell": {"a": 3.373, "b": 3.169, "c": 20.45}, "sites": [["Ag", "2a", 0, 0, 0], ["Ag", "2a", 0, 0, 0.2543], ["Ag", "2b", 0.5, 0, 0.416], ["Ag", "2b", 0.5, 0, 0.5848], ["F", "2a", 0, 0, 0.1294], ["F", "2a", 0, 0, 0.8666], ["F", "2b", 0.5, 0, 0.7417]]}}, "notes_on_the_results": {"notes": ["DFT reaches this structure both by itself and after a learned potential has taken the relaxation's first steps. No distortion of lower symmetry was looked for, except any that an order of spins or orbitals brings, so the crystal may be unstable against one.", "Through its 2 to 7 F, each Ag shares faces with 0 to 2 Ag, edges with 0 to 8 Ag, and corners with 8 to 12 Ag.", "Another structure of this formula, one from our own calculations in space group Cm, lies 67 meV per atom below the crystal. That structure has a formation energy of −1.027 eV per atom and 14.8 Å³ per atom, and is listed with 7 atoms in its primitive cell. On its own mesh of k-points, that structure's gap is zero in r²SCAN.", "No lower state came from starting with parallel or opposed spins. The first, coarse run had moments, which died in the relaxation.", "Without a learned potential's first steps, moments of up to 0.09 μB survive, but gain under 1 meV per atom."]}, "run_times": {"relaxation_and_ground_state": ["The learned potential PET-MAD, first guess at the structure, which DFT may not use (7 atoms): 12 s on 4 vCPUs (Intel Xeon).", "r²SCAN single point, 19 runs (7 atoms): from 11 s (432 k-points, light settings) to 32 s (432 k-points, spin-polarised, light settings) on 4 vCPUs (AMD EPYC), summing to 6.9 min.", "r²SCAN single point, 3 runs (14 atoms, 216 k-points, spin-polarised, light settings): 13 to 16 s each on 16 vCPUs (AMD EPYC), summing to 43 s.", "r²SCAN relaxation, 7 runs (7 atoms): from 18 s (160 k-points, spin-polarised, 7 steps) to 50 s (880 k-points, spin-polarised, 8 steps) on 16 vCPUs (AMD EPYC), summing to 3.4 min.", "r²SCAN single point with band energies (7 atoms, 560 k-points, bands at 429 k-points): 11 s on 16 vCPUs (AMD EPYC).", "Together these used 98 vCPU-minutes."]}}